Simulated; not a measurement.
{"series": "Scattering at the faces of CuAl2 (θ phase), with about 8 O atoms on each nm², laid at random and annealed", "what_changes": "the face", "about": "These values are gathered from the members' own records, and the series may have further members that aren't given here. A pair of members is compared in the methods that have both. The methods disagree on it if two put it in opposite orders, each by more than any stated margin, and it's otherwise too close to tell if one is within that margin. Signs are counted likewise. A percentage is null where the mean size is within the margin. Agreement between methods doesn't show that they're right.", "quantities": [{"quantity": "drift_lost", "methods_and_checks": ["Plane-wave PAW DFT in the DFT code gave the probabilities with which the face reflects each Bloch state at the Fermi level of a half-infinite crystal into each other one. Boltzmann's equation then gave what that costs a current along the face, with the crystal's own band velocities and one mean free path for all states. Nothing is fitted. Structures were relaxed in r²SCAN (with rVV10 under a sheet), in cells about 1 nm wide, but for steps and ordered layers. A learned potential first relaxed any defects and roughness, and annealed or melted any cover that was laid at random, which may have ordered. All methods share those structures. Faces and their endings were chosen by their geometry, and not by their energies. drift_lost is 0 for a face that keeps every electron's velocity along it, and 1 for a diffuse one, and it passes 1 where electrons are turned back. One minus it is the specularity that gives a thick film the same resistivity under Fuchs' boundary condition on this crystal's own Fermi surface. That isn't the one that the free-electron formula would fit, nor the share that keeps its wavevector. The added resistivity times the thickness is for one such face on a film that is much thicker than the mean free path, and doesn't depend on that path. Both are means over the current's directions in the face, unless one is named. A point defect's cross-section is the rise in drift_lost over the flat bare face's, times the area for each defect. The atoms are frozen. Left out are roughness on scales beyond the cell, any conduction by surface states or by a covering layer itself, collisions while an electron lingers at the face, and a thin film's own quantised bands. This method missed its lab check. The main method differed from 14 measured rises in resistivity of thin single-crystal films, of 6 elemental metals, by a factor of 1.8 on average (all too low), with a guessed roughness or cover and the other face diffuse. In the one magnet it was over fourfold too low. It differed from 12 measured effects of covering or roughening a face by a factor of 2.0 on average, and on differences between one metal's covers did hardly better than predicting none. Nearly all of those measurements are from one laboratory. No compound has a firm check. Earlier calculations of scattering at faces missed too. For adsorbates in eight small cells, a cutoff of 570 eV, a thicker slab and a denser self-consistent mesh each moved drift_lost by at most 1.5%, four times the summed k-points by at most 3% (but one bare face's by 7%), and a deeper and finer relaxation by at most 6%. Cells 1.5 times as wide moved it by at most 3% for four rough faces and by +13% for an oxidised one, and raised four lone adsorbates' cross-sections by 0 to 23%. A smearing of 0.2 eV can itself change a face's reflections. Quantum wave packets, in tight-binding models fitted to DFT, were run on wide unrelaxed films 4 to 10 nm thick, with a lifetime of 15 fs. Their rise over the bulk's resistivity was the following multiple of this model's for the same finite film: 1.07 to 1.4 for rough Cu(111) and Cu(100), 1.4 to 1.6 for rough Rh(111), 1.6 to 2.4 for rough Mo(100), 0.8 to 0.9 for flat Cu(111), 1.2 to 1.3 for flat Rh(111), and 1.6 to 1.9 for flat Mo(100). On flat Cu(100) they gave a rise of 2 to 4%, where this model gives under 0.5%."], "members": [{"member": "CuAl2(110), ending in Al that lies 1.35 Å above the next layer, of Al (cut 1)", "r²SCAN": 0.759, "PBEsol": 0.75, "LAK": 0.763}, {"member": "CuAl2(100), ending in Al that lies 1.09 Å above the next layer, of Al", "note": "In this cell the flat bare face is reconstructed, with its outermost atoms 0.49 Å rms off the crystal's period. It may differ in another cell or when warm.", "r²SCAN": 0.807, "PBEsol": 0.822, "LAK": 0.806}, {"member": "CuAl2(001), ending in Al", "note": "Its two samples' drift_lost differs by 0.05.", "r²SCAN": 0.711, "PBEsol": 0.7, "LAK": 0.713}], "agreement": {"margin": 0.02, "all methods": {"on_each_member's_sign": {"agree": 3, "disagree": 0}, "on_each_pair's_order": {"agree": 3, "disagree": 0}}, "PBEsol against r²SCAN": {"on_each_member's_sign": {"agree": 3, "disagree": 0}, "on_each_pair's_order": {"agree": 3, "disagree": 0}, "mean_difference": -0.00167, "mean_absolute_difference_as_percent_of_the_mean_size": 1.5, "mean_absolute_difference_in_changes_between_members_as_percent_of_their_mean_size": 27.1}, "LAK against r²SCAN": {"on_each_member's_sign": {"agree": 3, "disagree": 0}, "on_each_pair's_order": {"agree": 3, "disagree": 0}, "mean_difference": 0.00167, "mean_absolute_difference_as_percent_of_the_mean_size": 0.3, "mean_absolute_difference_in_changes_between_members_as_percent_of_their_mean_size": 5.2}}}, {"quantity": "one face's added resistivity times the film's thickness, in µΩ cm nm", "methods_and_checks": ["Plane-wave PAW DFT in the DFT code gave the probabilities with which the face reflects each Bloch state at the Fermi level of a half-infinite crystal into each other one. Boltzmann's equation then gave what that costs a current along the face, with the crystal's own band velocities and one mean free path for all states. Nothing is fitted. Structures were relaxed in r²SCAN (with rVV10 under a sheet), in cells about 1 nm wide, but for steps and ordered layers. A learned potential first relaxed any defects and roughness, and annealed or melted any cover that was laid at random, which may have ordered. All methods share those structures. Faces and their endings were chosen by their geometry, and not by their energies. drift_lost is 0 for a face that keeps every electron's velocity along it, and 1 for a diffuse one, and it passes 1 where electrons are turned back. One minus it is the specularity that gives a thick film the same resistivity under Fuchs' boundary condition on this crystal's own Fermi surface. That isn't the one that the free-electron formula would fit, nor the share that keeps its wavevector. The added resistivity times the thickness is for one such face on a film that is much thicker than the mean free path, and doesn't depend on that path. Both are means over the current's directions in the face, unless one is named. A point defect's cross-section is the rise in drift_lost over the flat bare face's, times the area for each defect. The atoms are frozen. Left out are roughness on scales beyond the cell, any conduction by surface states or by a covering layer itself, collisions while an electron lingers at the face, and a thin film's own quantised bands. This method missed its lab check. The main method differed from 14 measured rises in resistivity of thin single-crystal films, of 6 elemental metals, by a factor of 1.8 on average (all too low), with a guessed roughness or cover and the other face diffuse. In the one magnet it was over fourfold too low. It differed from 12 measured effects of covering or roughening a face by a factor of 2.0 on average, and on differences between one metal's covers did hardly better than predicting none. Nearly all of those measurements are from one laboratory. No compound has a firm check. Earlier calculations of scattering at faces missed too. For adsorbates in eight small cells, a cutoff of 570 eV, a thicker slab and a denser self-consistent mesh each moved drift_lost by at most 1.5%, four times the summed k-points by at most 3% (but one bare face's by 7%), and a deeper and finer relaxation by at most 6%. Cells 1.5 times as wide moved it by at most 3% for four rough faces and by +13% for an oxidised one, and raised four lone adsorbates' cross-sections by 0 to 23%. A smearing of 0.2 eV can itself change a face's reflections. Quantum wave packets, in tight-binding models fitted to DFT, were run on wide unrelaxed films 4 to 10 nm thick, with a lifetime of 15 fs. Their rise over the bulk's resistivity was the following multiple of this model's for the same finite film: 1.07 to 1.4 for rough Cu(111) and Cu(100), 1.4 to 1.6 for rough Rh(111), 1.6 to 2.4 for rough Mo(100), 0.8 to 0.9 for flat Cu(111), 1.2 to 1.3 for flat Rh(111), and 1.6 to 1.9 for flat Mo(100). On flat Cu(100) they gave a rise of 2 to 4%, where this model gives under 0.5%."], "members": [{"member": "CuAl2(110), ending in Al that lies 1.35 Å above the next layer, of Al (cut 1)", "r²SCAN": 9.93, "PBEsol": 9.36, "LAK": 10.25}, {"member": "CuAl2(100), ending in Al that lies 1.09 Å above the next layer, of Al", "note": "In this cell the flat bare face is reconstructed, with its outermost atoms 0.49 Å rms off the crystal's period. It may differ in another cell or when warm.", "r²SCAN": 11.76, "PBEsol": 11.62, "LAK": 11.98}, {"member": "CuAl2(001), ending in Al", "note": "Its two samples' drift_lost differs by 0.05.", "r²SCAN": 14.15, "PBEsol": 13.29, "LAK": 14.42}], "agreement": {"margin": 0.3, "all methods": {"on_each_member's_sign": {"agree": 3, "disagree": 0}, "on_each_pair's_order": {"agree": 3, "disagree": 0}}, "PBEsol against r²SCAN": {"on_each_member's_sign": {"agree": 3, "disagree": 0}, "on_each_pair's_order": {"agree": 3, "disagree": 0}, "mean_difference": -0.523, "mean_absolute_difference_as_percent_of_the_mean_size": 4.4, "mean_absolute_difference_in_changes_between_members_as_percent_of_their_mean_size": 17.1}, "LAK against r²SCAN": {"on_each_member's_sign": {"agree": 3, "disagree": 0}, "on_each_pair's_order": {"agree": 3, "disagree": 0}, "mean_difference": 0.27, "mean_absolute_difference_as_percent_of_the_mean_size": 2.3, "mean_absolute_difference_in_changes_between_members_as_percent_of_their_mean_size": 2.4}}}]}